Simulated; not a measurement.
{"formula": "C20H24N2", "space_group": "P-1", "property": "electric field gradients and quadrupole couplings", "method": {"name": "r²SCAN+rVV10", "program": "dft", "known_error": "In our tests on 74 crystals, 83 quadrupole couplings of various elements lay typically 10% from the measured ones, and within 25% four times in five, though small ones can be far off."}, "notes": ["The gradients are for atoms at rest. Vzz is the tensor's principal value of largest size. A coupling is the size of eQVzz/h, for the isotope's tabulated quadrupole moment Q (Stone, IAEA, INDC(NDS)-0833, 2021). A site's number counts its element's sites in the structure's order.", "Our tests had no ²H, and no ¹⁴N in a molecule. Where water or a CH₃, NH₃ or NH₄ group turns, a measured coupling is an average, and can be far smaller.", "The remaining notes are on the crystal's structure and ground state.", "In a crystal of molecules, the gap in r²SCAN+rVV10 was typically 35 to 45% narrower than by G₀W₀ in our tests."], "values": {"sites": {"C1": {"Vzz_1e21_V_per_m2": 0.72, "asymmetry": 0.59}, "C2": {"Vzz_1e21_V_per_m2": 3.51, "asymmetry": 0.09}, "C3": {"Vzz_1e21_V_per_m2": -2.33, "asymmetry": 0.59}, "C4": {"Vzz_1e21_V_per_m2": 2.29, "asymmetry": 0.39}, "C5": {"Vzz_1e21_V_per_m2": 0.74, "asymmetry": 0.71}, "C6": {"Vzz_1e21_V_per_m2": 0.64, "asymmetry": 0.04}, "C7": {"Vzz_1e21_V_per_m2": 2.27, "asymmetry": 0.4}, "C8": {"Vzz_1e21_V_per_m2": 2.55, "asymmetry": 0.25}, "C9": {"Vzz_1e21_V_per_m2": 2.37, "asymmetry": 0.41}, "C10": {"Vzz_1e21_V_per_m2": 2.54, "asymmetry": 0.22}, "H1": {"Vzz_1e21_V_per_m2": 2.77, "asymmetry": 0.03, "isotope": "2H", "quadrupole_coupling_size_MHz": 0.191, "highest_NQR_line_MHz": 0.145}, "H2": {"Vzz_1e21_V_per_m2": 2.83, "asymmetry": 0.04, "isotope": "2H", "quadrupole_coupling_size_MHz": 0.195, "highest_NQR_line_MHz": 0.149}, "H3": {"Vzz_1e21_V_per_m2": 2.79, "asymmetry": 0.03, "isotope": "2H", "quadrupole_coupling_size_MHz": 0.193, "highest_NQR_line_MHz": 0.146}, "H4": {"Vzz_1e21_V_per_m2": 2.73, "asymmetry": 0.03, "isotope": "2H", "quadrupole_coupling_size_MHz": 0.189, "highest_NQR_line_MHz": 0.143}, "H5": {"Vzz_1e21_V_per_m2": 2.77, "asymmetry": 0.03, "isotope": "2H", "quadrupole_coupling_size_MHz": 0.191, "highest_NQR_line_MHz": 0.145}, "H6": {"Vzz_1e21_V_per_m2": 2.81, "asymmetry": 0.03, "isotope": "2H", "quadrupole_coupling_size_MHz": 0.194, "highest_NQR_line_MHz": 0.147}, "H7": {"Vzz_1e21_V_per_m2": 2.8, "asymmetry": 0.03, "isotope": "2H", "quadrupole_coupling_size_MHz": 0.193, "highest_NQR_line_MHz": 0.147}, "H8": {"Vzz_1e21_V_per_m2": 2.91, "asymmetry": 0.08, "isotope": "2H", "quadrupole_coupling_size_MHz": 0.201, "highest_NQR_line_MHz": 0.155}, "H9": {"Vzz_1e21_V_per_m2": 2.79, "asymmetry": 0.03, "isotope": "2H", "quadrupole_coupling_size_MHz": 0.193, "highest_NQR_line_MHz": 0.146}, "H10": {"Vzz_1e21_V_per_m2": 2.84, "asymmetry": 0.05, "isotope": "2H", "quadrupole_coupling_size_MHz": 0.196, "highest_NQR_line_MHz": 0.149}, "H11": {"Vzz_1e21_V_per_m2": 2.89, "asymmetry": 0.07, "isotope": "2H", "quadrupole_coupling_size_MHz": 0.2, "highest_NQR_line_MHz": 0.153}, "H12": {"Vzz_1e21_V_per_m2": 2.93, "asymmetry": 0.07, "isotope": "2H", "quadrupole_coupling_size_MHz": 0.202, "highest_NQR_line_MHz": 0.155}, "N": {"Vzz_1e21_V_per_m2": -8.84, "asymmetry": 0.26, "Vzz_axis": "at 58° to its shortest bond (to C)", "isotope": "14N", "quadrupole_coupling_size_MHz": 4.37, "highest_NQR_line_MHz": 3.56}}}, "structure": {"cell": {"a": 7.45, "b": 7.572, "c": 7.988, "alpha": 71.12, "beta": 84.82, "gamma": 70.49}, "sites": [["C", "2i", 0.0724, 0.2505, 0.4953], ["C", "2i", 0.0763, 0.4215, 0.0621], ["C", "2i", 0.1815, 0.095, 0.2521], ["C", "2i", 0.1903, 0.0831, 0.4306], ["C", "2i", 0.2469, 0.4713, 0.0911], ["C", "2i", 0.2868, 0.9576, 0.9982], ["C", "2i", 0.2957, 0.9408, 0.1894], ["C", "2i", 0.3143, 0.9131, 0.5449], ["C", "2i", 0.4206, 0.7759, 0.3077], ["C", "2i", 0.4296, 0.7604, 0.4849], ["H", "2i", 0.0755, 0.6956, 0.5512], ["H", "2i", 0.0742, 0.2044, 0.6396], ["H", "2i", 0.1275, 0.3749, 0.4486], ["H", "2i", 0.1514, -0.0493, 0.9624], ["H", "2i", 0.2049, 0.5873, 0.1541], ["H", "2i", 0.3072, 0.5321, 0.9644], ["H", "2i", 0.3025, 0.096, 0.9108], ["H", "2i", 0.3213, 0.9036, 0.6826], ["H", "2i", 0.353, 0.3414, 0.1742], ["H", "2i", 0.4008, 0.8372, 0.9692], ["H", "2i", 0.5133, 0.6591, 0.2586], ["H", "2i", 0.4718, 0.3692, 0.4256], ["N", "2i", 0.0492, 0.2553, 0.1333]], "relaxed_in": "r²SCAN+rVV10", "starting_structure": "a measured one from the Crystallography Open Database"}, "ground_state": {"method": "r²SCAN+rVV10", "program": "dft", "energy_above_hull_meV_per_atom": 134, "magnetic_order": "none"}, "notes_on_the_results": {"notes": ["By Löwdin's projections, N's p orbital along the axis of Vzz holds 1.59 electrons, and the two across it 1.15 each on average. These counts move charge from anions to cations, so they compare only between sites with like neighbours, and to about 0.03 electron. In our tests such counts followed large changes of a gradient, but not always those of about 10%.", "The remaining notes are on the crystal's structure and ground state.", "Its volume ends 7% smaller than in the measured structure from which it began. The calculation leaves out thermal and zero-point expansion."]}, "run_times": {"this_property": ["r²SCAN+rVV10 single point with electric field gradients (46 atoms, 112 k-points): 21 s on 16 vCPUs (AMD EPYC).", "r²SCAN+rVV10 single point (46 atoms, 112 k-points): 24 s on 16 vCPUs (AMD EPYC).", "Together these used 12 vCPU-minutes."]}}